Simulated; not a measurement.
{"formula": "CrSeS", "space_group": "P2_1/m", "property": "orbital make-up of the electronic states", "method": {"name": "r²SCAN+rVV10, with Löwdin's projections of the states", "program": "our DFT code", "known_error": "In our tests on 61 crystals, our DFT code and VASP agreed within 0.05 eV on a centre and 1 point on a share nine times in ten, but another choice of orbitals often changes a share by 10 to 60% of itself, and typically moves a centre by 0.1 eV, or by 0.3 for an early metal's d and 0.7 for a metal's p."}, "notes": ["Our DFT code projects the states on free atoms' orbitals, made orthogonal by Löwdin's method, and our own script averages over energy, so counts and shares are approximate.", "A shell's centre is the mean energy of the middle 80% of its filled states, over all its element's atoms, and its marks are the means around their 10% and 90% points. Its count includes its share of the bonds, so a formally empty shell has one too.", "Energies are from the Fermi level, and states are counted down to −17 eV. A shell may have gaps between its marks, so its centre is a mean and needn't be a level. Weight in a distant band can pull a mark far out, and the centre too.", "Densities of states are of both spins, and are converged to about 5%, except beside narrow peaks and in dips. Those at the Fermi level are averaged over about 0.1 eV, so beside a steep edge they take in its tail.", "The rest of the states lies in shells that aren't named, such as most elements' outer s, or in no orbital, as between the atoms. Most metals' empty p shells aren't projected on, so their neighbours' counts and shares take in part of that weight.", "These states are calculated without spin–orbit coupling, which would split Se 4p.", "The remaining notes are on the crystal's structure and ground state.", "Without a U, r²SCAN+rVV10 can turn an insulating sulfide or selenide with moments into a metal, as r²SCAN did GaV₄S₈ in our tests, though most such metals had no gap in HSE06 either.", "r²SCAN+rVV10 can give a metal moments that are too large, or that the real one lacks, and can choose the wrong order."], "caution": "The crystal's structure or ground state is in some doubt; see the notes after the results.", "structure": {"cell": {"a": 5.99, "b": 3.424, "c": 5.499, "beta": 89.48}, "sites": [["Cr", "2e", 0.2242, 0.25, 0.0042], ["Se", "2e", 0.5751, 0.25, 0.2488], ["S", "2e", 0.9173, 0.25, 0.7495]], "relaxed_in": "r²SCAN+rVV10", "starting_structure": "a calculated one from the Alexandria database"}, "values": {"filled_shells": {"Cr 3d": {"electrons_per_atom": 4.8, "centre_eV": -2.26, "lower_mark_eV": -5.6, "upper_mark_eV": -0.6}, "Se 4p": {"electrons_per_atom": 4.3, "centre_eV": -2.64, "lower_mark_eV": -4.9, "upper_mark_eV": -0.7}, "S 3p": {"electrons_per_atom": 4.5, "centre_eV": -3.17, "lower_mark_eV": -5.0, "upper_mark_eV": -1.0}}, "states_at_the_fermi_level_per_eV_per_atom": 0.5, "mean_states_per_eV_per_atom_in_ranges_from_the_fermi_level": {"−1.5 to 0 eV": 0.82, "−0.3 to 0 eV": 0.57, "0 to 0.3 eV": 0.39, "0 to 1.5 eV": 0.22}, "shares_at_the_fermi_level_percent": {"Cr 3d": 38, "Se 4p": 33, "S 3p": 26, "the rest": 4}, "states_at_the_fermi_level_per_eV_per_atom_of_its_element": {"Cr 3d": 0.57, "Se 4p": 0.49, "S 3p": 0.39}}, "ground_state": {"method": "r²SCAN+rVV10", "program": "our DFT code", "energy_above_hull_meV_per_atom": 103, "magnetic_order": "ferromagnetic"}, "notes_on_the_results": {"notes": ["Within 1.5 eV of the Fermi level the density of states, per eV and atom and averaged over about 0.1 eV, is highest (1.20) at −1.10 eV. Unaveraged, it is under 0.002, as in a gap or a very light band, from about +1.18 to +1.43 eV.", "The remaining notes are on the crystal's structure and ground state.", "The crystal's relaxation moved far from the starting structure."]}, "run_times": {"this_property": ["Our DFT code, r²SCAN+rVV10 single point with density of states (6 atoms, 420 k-points, 2,508-point k-mesh for the density of states, spin-polarised): 48 s on 16 vCPUs (AMD EPYC)."]}}